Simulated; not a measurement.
{"formula": "Sb2O5", "space_group": "C2/c", "property": "relaxed structure and ground state", "method": {"name": "optB86b-vdW", "program": "VASP 6.6.1", "in_general": "The crystal is relaxed with density functional theory in VASP, a plane-wave PAW code, using optB86b-vdW, a nonlocal van der Waals functional, with spin. DFT starts from a learned potential's guess (PET-MAD or PET-OMat) where that lies near the starting structure, and from the starting structure too where the guess goes far. A few collinear magnetic orders are tried wherever a moment survives, and the relaxation keeps the starting symmetry unless such an order lowers it. All this is at 0 K, for perfectly ordered crystals, without zero-point energy, spin–orbit coupling or a Hubbard U. VASP gives the energies, forces and stresses, and our own optimiser moves the atoms and the cell, with the stress corrected for the finite cutoff.", "caveats": ["This is the usual monoclinic Sb₂O₅. An early report has it as cubic."]}, "values": {"volume_Å3_per_atom": 11.79, "density_g_per_cm3": 6.51, "formation_energy_eV_per_atom": -1.35, "band_gap_eV": 0.61, "least_direct_gap_eV": 0.69, "magnetic_order": "none"}, "structure": {"cell": {"a": 12.786, "b": 4.851, "c": 5.481, "beta": 103.74}, "sites": [["Sb", "8f", 0.1376, 0.2394, 0.2795], ["O", "4e", 0, 0.4244, 0.25], ["O", "8f", 0.1005, 0.0901, 0.9447], ["O", "8f", 0.2024, 0.4188, 0.6246]], "relaxed_in": "optB86b-vdW", "starting_structure": "a measured one from the Crystallography Open Database", "before_relaxation": {"space_group": "C2/c", "cell": {"a": 12.646, "b": 4.782, "c": 5.425, "beta": 103.91}, "sites": [["Sb", "8f", 0.1378, 0.2409, 0.2798], ["O", "4e", 0, 0.4194, 0.25], ["O", "8f", 0.1029, 0.0853, 0.949], ["O", "8f", 0.2029, 0.4201, 0.6248]]}}, "measured": ["Measured at an unlisted temperature: a = 12.646 Å, b = 4.782 Å, c = 5.425 Å and β = 103.91° (Jansen, Acta Crystallographica B, 1979; COD 9011205). The relaxed volume is 3.7% larger. In the measured cell, the relaxed fractional coordinates put every atom within 0.05 Å of its measured place."], "notes_on_the_results": {"notes": ["Relaxed Sb₂O₅: space group C2/c, 14 atoms in the primitive cell, 11.79 Å³ per atom, 6.51 g/cm³", "Neighbours: Sb has 6 O at 1.92 to 2.13 Å [SbO₆ octahedron, uneven bonds, angles 77 to 96°]. O1 has 2 Sb at 1.95 Å (125° apart). O2 has 2 Sb at 1.92 and 1.95 Å (136° apart). O3 has 3 Sb (1 at 2.07, 1 at 2.12 and 1 at 2.13 Å). The shortest Sb–Sb distance is 3.29 Å.", "Formation energy: −1.350 eV per atom, from rhombohedral Sb (space group R-3m) and O₂ molecules.", "Magnetism: no moments survive from a start with parallel spins.", "Band gap (optB86b-vdW): 0.61 eV, indirect, from a point near k = (0.25, 0, −0.17) to Γ. At their nearest, the two edges' k-points lie 0.21 Å⁻¹ apart. The least direct gap is 0.69 eV, at Γ. Here k is in the reciprocal axes of the conventional cell."]}, "run_times": {"this_calculation": ["VASP, optB86b-vdW single point, 2 runs (14 atoms): 58 s (36 k-points, spin-polarised, light settings) and 2.2 min (120 k-points) on 16 vCPUs.", "The learned potential PET-OMat, finite-difference Hessian to precondition DFT's relaxation (14 atoms): 15 s on 4 vCPUs (AMD EPYC).", "VASP, optB86b-vdW relaxation (14 atoms, 60 k-points, 3 steps): 2.9 min on 16 vCPUs (Intel Xeon).", "VASP, optB86b-vdW single point with band energies (14 atoms, 120 k-points, bands at 233 k-points): 6.2 min on 16 vCPUs (AMD EPYC).", "Together these used 3.3 vCPU-hours."]}}